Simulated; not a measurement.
{"formula": "RbSbS2", "space_group": "P-1", "property": "vacancy", "of": {"defect": "Rb vacancy", "site": ["Rb", "2i", 0.2118, 0.8907, 0.0778], "charge": 0}, "method": {"name": "r²SCAN+rVV10 supercell, relaxed in a fixed cell", "program": "dft", "known_error": "In 25 pure metals the vacancy's energy was 0.3 eV from the measured one on average and up to 1.1 eV off, and five vacancies other than O's in compounds with a gap were 0.2 to 1.1 eV too low; no alloy or metallic compound was checked, and of magnetic compounds only two oxides, whose O vacancies were 0.3 and 0.9 eV too high."}, "notes": ["It is in a supercell of 64 atoms that repeats every 12.7 Å.", "In the compound the chemical potential of Rb is at most its element's, and wherever it is lower, the vacancy costs less by as much.", "Only the neutral defect was calculated, though in a crystal with a gap a charged one may cost less.", "An element's sites are numbered in the order in which the structure lists them.", "The values leave out spin–orbit coupling.", "The remaining notes are on the crystal's structure and ground state.", "A measured crystal that otherwise matches it is reported with a distortion to a lower symmetry, which the calculated one lacks.", "The gap in r²SCAN+rVV10 is typically 20 to 30% too narrow, by our tests."], "caution": "The crystal's structure or ground state is in some doubt; see the notes after the results.", "structure": {"cell": {"a": 6.45, "b": 6.467, "c": 12.095, "alpha": 101.11, "beta": 99.47, "gamma": 103.97}, "sites": [["Rb", "2i", 0.1702, 0.4361, 0.3466], ["Rb", "2i", 0.2118, 0.8907, 0.0778], ["Sb", "2i", 0.2843, 0.9877, 0.5868], ["Sb", "2i", 0.3051, 0.4161, 0.8463], ["S", "2i", 0.2611, 0.0235, 0.8179], ["S", "2i", 0.2915, 0.3754, 0.6239], ["S", "2i", 0.3056, 0.4226, 0.0922], ["S", "2i", 0.3285, 0.983, 0.3665]], "relaxed_in": "r²SCAN+rVV10", "starting_structure": "a calculated one from the Materials Project"}, "values": {"formation_energy_with_its_atom_put_in_its_element_eV": 3.88, "the_same_with_no_atom_moved_eV": 4.08, "element_as": "bcc Rb (space group Im-3m)", "change_of_net_moment_muB": 1.0}, "ground_state": {"method": "r²SCAN+rVV10", "program": "dft", "energy_above_hull_meV_per_atom": 0, "magnetic_order": "none"}, "notes_on_the_results": {"notes": ["Of the sites that DFT relaxed, the cheapest is Rb2.", "Relaxing moves the nearest atoms: 7 S by between 0.07 Å inwards and 0.10 Å outwards; 1 Rb by 0.20 Å inwards; 1 Sb by 0.15 Å inwards.", "The crystal's gap in r²SCAN+rVV10 is 2.14 eV, and the vacancy leaves 1.0 empty states about 0.1 eV above the valence band.", "A learned potential (PET-OMat) gave DFT its first guesses, and found no other low minimum by pushing the atoms around this vacancy. Also relaxed: Rb1, 0.15 eV higher (its largest move is Sb's 0.32 Å).", "The remaining notes are on the crystal's structure and ground state.", "Only estimates put some other structures of this formula higher, so one may still be lower. They rest partly on a stored DFT result in the DFT code's r²SCAN, shifted by a fit to the scale of the DFT code's r²SCAN+rVV10, and partly on a structure that a learned potential relaxed, and DFT didn't."]}, "run_times": {"this_property": ["The learned potential PET-OMat, relaxations of a supercell with a vacancy (63 atoms, 2 defect positions): 72 s on 16 vCPUs (AMD EPYC).", "r²SCAN+rVV10 relaxation in a fixed cell, 7 runs (4 k-points): from 31 s (63 atoms, 5 steps) to 3.1 min (63 atoms, spin-polarised, 16 steps) on 16 vCPUs (AMD EPYC), summing to 8.6 min.", "r²SCAN+rVV10 single point, 11 runs: from 8 s (16 atoms, 48 k-points) to 79 s (63 atoms, 12 k-points, spin-polarised) on 16 vCPUs (AMD EPYC), summing to 6.8 min.", "r²SCAN+rVV10 single point (16 atoms, 16 k-points): 11 s on 4 vCPUs (AMD EPYC).", "Together these used 4.4 vCPU-hours.", "Its runs, timed or not, include those on the perfect crystal, but not any shared ones behind its element's energy."]}}